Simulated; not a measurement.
{"material": "amorphous SiO₂/largely crystalline HfO₂ with an oxide layer of 75% Ca and 25% Zr", "family": "dipole layers between amorphous silica and largely crystalline hafnia", "design": {"dopant": "Ca", "codopant": "Zr", "share": 25}, "added_cations_1e14_per_cm2": {"Ca": 5.44, "Zr": 1.81}, "method": "Learned potentials made this structure. NEP89 quenched the two films, and PET-MAD relaxed them, and then, with every mass set to 25 u, melted the middle of the stack at 5000 K, held it at 3200 K for 4.5 ps, cooled it to 1400 K in 9 ps and then to 100 K, and relaxed it. r²SCAN at 500 eV (PAW, Γ point, dipole correction) then relaxed it for up to 12 steps, towards 0.12 eV/Å. Atoms tagged 0 stayed where the potentials put them, and those tagged 2 moved as one body. The undoped stacks' and crystalline oxides' values were calculated beforehand in the DFT code, with the same PAW files. A threshold shift is the vacuum step of a blank, which is the same stack with a layer of HfO₂, less this stack's.", "check_against_measurements": "This method missed its check: for six elements, differences between mean shifts were 0.32 V off, where 0.25 was allowed and predicting no change gives 0.44. That supports a large change's direction, and not its size. The other quantities are unchecked. No measured shift was compared for Ca. No measured shift was compared for Zr.", "limits": "There is no silicon channel, gate metal or fixed charge, and the layer was put at the interface by hand. The potentials have no explicit long-range electrostatics. PET-MAD's energies favour large dipoles more than r²SCAN's do, so it probably exaggerates differences between layers. The slab's free faces can set its gap. The melt's height is fixed by an assumed volume for each oxide, which the added thickness mostly repeats.", "note": "This is one small glass. Its step scatters from glass to glass by 0.6 to 1.2 V, depending on the layer, so only the mean of many is a prediction. A state's shares are as the DFT code divides it among the atoms, and another division would give other shares.", "zero_of_the_shifts": "The blank only adds HfO₂ to HfO₂, which should shift nothing, yet its vacuum step lies 0.26 ± 0.05 V from that of the stack with no layer, for an unknown cause. So the zero of these shifts is unsure by about that much, and those from the blank were mostly more negative than the measured ones.", "threshold_shift_of_all_cells_V": {"mean": -0.646, "standard_error": 0.07, "cells": 127, "mean_from_the_stack_with_no_layer": -0.382}, "r2SCAN": {"vacuum_step_hafnia_less_silica_eV": -0.827, "slab_gap_eV": 4.377, "highest_filled_state_shares": {"O": 0.96, "Si": 0.01, "Hf": 0.01, "Ca": 0.01, "Zr": 0.01}, "lowest_empty_state_shares": {"O": 0.4, "Si": 0.0, "Hf": 0.6, "Ca": 0.0, "Zr": 0.0}, "threshold_shift_V": -0.791, "largest_force_left_eV_per_angstrom": 0.116, "dopants": {"Ca": {"effective_coordination_number": 4.67, "oxygen_bond_angstrom": 2.347, "share_of_its_oxygens_on_Si": 0.62, "share_of_its_oxygens_on_Hf": 0.46}, "Zr": {"effective_coordination_number": 4.34, "oxygen_bond_angstrom": 2.019, "share_of_its_oxygens_on_Si": 0.4, "share_of_its_oxygens_on_Hf": 0.5}}, "Si_O_Si_bridges": 42, "oxygens_on_one_Si": 13, "O_O_bonds": 0}, "structure_from_the_learned_potentials": {"cell_angstrom": [10.5, 10.5, 29.0], "elements": "O O O O O O Si Si O Si Si O Si Si O O O Si O O O O O Si O Si O O O O O O Si O O Si Si Si O Si O O O O Si O O O Si O O Si Si Si O Si O O O Si O Si O O O Si O O O Si O O O Hf O Hf O O Hf O O O O O Hf Hf O O O O O O Hf O Hf O O O O Hf O O O O O O Hf Hf Hf Hf O O Hf O O O Hf Hf O O O Hf O O O Hf Hf Hf O Hf O O O Hf Hf O O Hf O O O O O Hf Ca O Ca O O O Zr Zr O O O Ca O Ca O Ca O Ca", "tags": "010010110101110000001111100001100101110110010101000011100010001111111111211221122212122212112112111122211112121122222122212122222121121112112111111111111111111111", "positions_angstrom": [[6.141, 8.973, 7.482], [10.048, 3.609, 11.243], [9.391, 1.949, 9.241], [10.166, 5.298, 6.436], [0.989, 7.909, 10.13], [6.963, 2.756, 8.594], [8.337, 3.194, 9.37], [0.391, 10.335, 14.881], [1.742, 6.793, 5.664], [4.36, 8.766, 10.73], [8.683, 5.002, 7.042], [8.846, 0.37, 11.305], [8.727, 3.507, 12.279], [2.999, 9.083, 13.452], [5.403, 3.307, 6.636], [3.148, 7.397, 7.84], [1.824, 9.548, 8.165], [3.17, 6.574, 6.436], [3.683, 3.306, 8.614], [4.172, 9.455, 9.231], [5.733, 9.235, 11.389], [9.225, 2.197, 13.189], [9.665, 6.866, 11.754], [3.574, 3.147, 10.224], [4.376, 7.157, 10.379], [0.199, 6.823, 6.186], [8.494, 9.266, 6.758], [4.538, 7.1, 5.707], [6.724, 8.22, 5.186], [4.001, 4.658, 10.782], [5.2, 5.196, 13.664], [7.877, 6.436, 6.82], [0.592, 8.653, 8.752], [4.367, 1.996, 10.9], [10.077, 9.801, 9.235], [9.072, 0.422, 9.711], [0.457, 6.579, 10.81], [5.131, 8.273, 16.429], [7.638, 0.006, 8.996], [9.272, 6.322, 13.261], [5.632, 7.026, 15.575], [3.407, 5.007, 6.687], [8.854, 4.558, 8.615], [0.462, 5.422, 9.632], [5.357, 8.448, 6.125], [9.523, 4.682, 13.332], [4.016, 9.436, 6.467], [7.273, 3.905, 13.012], [8.147, 7.855, 5.976], [7.968, 3.675, 6.356], [6.979, 1.038, 6.648], [7.304, 10.127, 7.469], [6.533, 5.299, 12.762], [5.054, 5.727, 10.135], [7.155, 0.479, 13.217], [4.506, 4.257, 7.603], [0.11, 7.644, 7.588], [5.345, 5.358, 8.516], [4.344, 9.794, 14.036], [3.329, 9.028, 7.915], [9.567, 7.525, 5.208], [6.842, 2.643, 6.984], [7.792, 3.106, 10.896], [9.624, 10.156, 13.819], [3.134, 9.04, 11.786], [8.709, 0.636, 12.938], [1.962, 3.139, 10.514], [1.726, 9.971, 14.005], [6.325, 5.646, 11.168], [0.887, 4.273, 10.734], [1.367, 5.553, 11.75], [1.855, 3.915, 14.195], [10.361, 3.637, 23.812], [3.252, 9.322, 18.512], [10.334, 7.961, 19.829], [10.359, 10.328, 22.286], [5.11, 9.209, 21.999], [6.874, 5.352, 20.142], [5.113, 6.601, 19.688], [5.109, 6.487, 21.8], [5.11, 3.958, 21.99], [6.858, 3.638, 23.809], [8.604, 0.138, 18.14], [8.609, 9.213, 21.994], [5.059, 1.395, 19.749], [6.859, 5.076, 22.28], [10.362, 6.444, 23.752], [10.357, 1.194, 23.763], [6.649, 2.585, 19.544], [1.608, 9.208, 21.995], [10.366, 5.385, 20.156], [3.33, 5.34, 20.037], [1.609, 7.735, 23.383], [1.679, 0.146, 18.201], [3.17, 4.229, 18.044], [8.61, 3.962, 21.998], [8.581, 8.121, 17.937], [1.594, 8.118, 18.106], [8.654, 5.504, 18.264], [6.963, 9.386, 18.393], [5.117, 1.236, 21.802], [8.609, 6.49, 21.797], [3.356, 8.884, 23.814], [6.866, 7.906, 19.872], [3.408, 7.858, 19.889], [3.329, 0.112, 20.195], [7.066, 4.199, 18.362], [1.609, 2.488, 23.388], [8.633, 6.866, 19.735], [5.109, 7.737, 23.386], [1.472, 5.491, 18.156], [8.671, 2.922, 18.155], [10.362, 5.074, 22.28], [3.36, 6.441, 23.756], [1.614, 6.485, 21.798], [10.358, 8.885, 23.811], [3.359, 10.322, 22.285], [10.374, 9.404, 18.266], [6.859, 6.444, 23.755], [6.86, 8.886, 23.812], [8.61, 1.242, 21.803], [1.632, 1.576, 19.619], [1.611, 3.955, 21.994], [2.745, 7.556, 13.936], [3.361, 3.635, 23.811], [3.36, 5.074, 22.281], [8.609, 7.74, 23.382], [5.111, 2.49, 23.385], [3.362, 1.193, 23.755], [8.654, 1.504, 19.637], [1.606, 1.235, 21.805], [5.172, 5.145, 18.211], [6.283, 9.436, 16.274], [6.86, 10.328, 22.287], [10.371, 4.116, 18.382], [10.352, 0.131, 20.046], [4.38, 3.129, 16.606], [8.61, 2.49, 23.389], [4.987, 0.156, 18.172], [10.399, 2.643, 19.919], [6.864, 1.195, 23.763], [0.196, 9.358, 16.167], [6.983, 4.588, 16.37], [1.578, 6.75, 19.699], [1.655, 7.221, 15.919], [9.92, 6.96, 14.548], [3.028, 5.483, 13.17], [7.589, 6.488, 13.322], [3.523, 2.631, 19.493], [5.231, 7.967, 18.063], [5.093, 4.9, 15.774], [0.194, 3.322, 14.773], [0.448, 1.394, 15.304], [3.322, 5.562, 16.379], [10.189, 4.428, 16.317], [8.456, 6.329, 16.177], [3.627, 8.93, 16.458], [6.201, 0.941, 11.115], [6.88, 0.09, 20.113], [6.339, 8.925, 13.585], [1.542, 2.945, 18.014], [4.481, 0.703, 15.866]]}, "structure_after_r2SCAN": {"cell_angstrom": [10.5, 10.5, 29.0], "elements": "O O O O O O Si Si O Si Si O Si Si O O O Si O O O O O Si O Si O O O O O O Si O O Si Si Si O Si O O O O Si O O O Si O O Si Si Si O Si O O O Si O Si O O O Si O O O Si O O O Hf O Hf O O Hf O O O O O Hf Hf O O O O O O Hf O Hf O O O O Hf O O O O O O Hf Hf Hf Hf O O Hf O O O Hf Hf O O O Hf O O O Hf Hf Hf O Hf O O O Hf Hf O O Hf O O O O O Hf Ca O Ca O O O Zr Zr O O O Ca O Ca O Ca O Ca", "tags": "010010110101110000001111100001100101110110010101000011100010001111111111211221122212122212112112111122211112121122222122212122222121121112112111111111111111111111", "positions_angstrom": [[6.141, 8.973, 7.482], [10.057, 3.645, 11.159], [9.391, 1.949, 9.241], [10.166, 5.298, 6.436], [1.087, 7.889, 10.076], [6.963, 2.756, 8.594], [8.341, 3.195, 9.37], [0.506, 10.48, 14.773], [1.742, 6.793, 5.664], [4.401, 8.763, 10.705], [8.683, 5.002, 7.042], [8.858, 0.395, 11.296], [8.761, 3.576, 12.238], [3.111, 9.242, 13.368], [5.403, 3.307, 6.636], [3.148, 7.397, 7.84], [1.824, 9.548, 8.165], [3.17, 6.574, 6.436], [3.683, 3.306, 8.614], [4.172, 9.455, 9.231], [5.806, 9.188, 11.327], [9.25, 2.28, 13.154], [9.699, 6.84, 11.544], [3.619, 3.128, 10.228], [4.346, 7.139, 10.411], [0.199, 6.823, 6.186], [8.494, 9.266, 6.758], [4.538, 7.1, 5.707], [6.724, 8.22, 5.186], [4.073, 4.631, 10.788], [5.279, 5.405, 13.536], [7.877, 6.436, 6.82], [0.592, 8.653, 8.752], [4.409, 1.964, 10.881], [10.077, 9.801, 9.235], [9.075, 0.426, 9.705], [0.54, 6.536, 10.685], [5.278, 8.542, 16.27], [7.638, 0.006, 8.996], [9.367, 6.408, 13.096], [5.745, 7.319, 15.361], [3.407, 5.007, 6.687], [8.854, 4.558, 8.615], [0.597, 5.362, 9.53], [5.357, 8.448, 6.125], [9.592, 4.771, 13.234], [4.016, 9.436, 6.467], [7.326, 4.028, 12.974], [8.147, 7.855, 5.976], [7.968, 3.675, 6.356], [6.979, 1.038, 6.648], [7.304, 10.127, 7.469], [6.624, 5.428, 12.66], [5.074, 5.736, 10.122], [7.199, 0.552, 13.21], [4.506, 4.257, 7.603], [0.11, 7.644, 7.588], [5.345, 5.358, 8.516], [4.471, 9.975, 13.878], [3.329, 9.028, 7.915], [9.567, 7.525, 5.208], [6.842, 2.643, 6.984], [7.8, 3.116, 10.894], [9.705, 10.26, 13.768], [3.185, 9.154, 11.711], [8.751, 0.72, 12.922], [2.012, 3.093, 10.545], [1.82, 10.115, 13.881], [6.409, 5.709, 11.061], [0.947, 4.244, 10.698], [1.415, 5.551, 11.686], [1.944, 3.984, 14.04], [10.521, 3.935, 23.632], [3.404, 9.609, 18.342], [10.494, 8.24, 19.67], [10.519, 10.625, 22.107], [5.269, 9.507, 21.82], [7.039, 5.641, 19.957], [5.272, 6.886, 19.511], [5.268, 6.785, 21.62], [5.27, 4.255, 21.81], [7.017, 3.936, 23.63], [8.763, 0.412, 17.971], [8.769, 9.51, 21.814], [5.221, 1.673, 19.57], [7.019, 5.374, 22.101], [10.522, 6.741, 23.572], [10.517, 1.492, 23.584], [6.8, 2.87, 19.351], [1.768, 9.505, 21.815], [10.532, 5.671, 19.985], [3.488, 5.618, 19.848], [1.768, 8.033, 23.204], [1.825, 0.417, 18.03], [3.325, 4.493, 17.874], [8.77, 4.26, 21.818], [8.735, 8.388, 17.78], [1.769, 8.393, 17.968], [8.829, 5.777, 18.098], [7.121, 9.658, 18.227], [5.277, 1.534, 21.623], [8.769, 6.788, 21.618], [3.516, 9.181, 23.634], [7.017, 8.198, 19.708], [3.588, 8.144, 19.719], [3.491, 0.402, 20.011], [7.232, 4.487, 18.189], [1.769, 2.786, 23.209], [8.788, 7.146, 19.564], [5.268, 8.034, 23.207], [1.633, 5.773, 17.978], [8.83, 3.204, 17.984], [10.521, 5.372, 22.101], [3.52, 6.739, 23.576], [1.774, 6.782, 21.618], [10.517, 9.183, 23.631], [3.519, 10.62, 22.106], [10.528, 9.665, 18.127], [7.018, 6.742, 23.575], [7.019, 9.184, 23.633], [8.77, 1.54, 21.623], [1.791, 1.851, 19.441], [1.771, 4.253, 21.814], [2.901, 7.719, 13.873], [3.52, 3.933, 23.631], [3.52, 5.371, 22.101], [8.768, 8.038, 23.203], [5.271, 2.788, 23.205], [3.522, 1.491, 23.575], [8.806, 1.784, 19.457], [1.765, 1.533, 21.626], [5.332, 5.444, 18.014], [6.447, 9.688, 16.101], [7.019, 10.626, 22.108], [10.534, 4.393, 18.227], [10.51, 0.419, 19.878], [4.606, 3.387, 16.453], [8.77, 2.787, 23.21], [5.165, 0.428, 17.992], [10.559, 2.92, 19.744], [7.024, 1.493, 23.583], [0.334, 9.496, 16.049], [7.173, 4.898, 16.2], [1.747, 7.024, 19.53], [1.798, 7.417, 15.83], [10.074, 7.117, 14.307], [3.081, 5.632, 13.12], [7.693, 6.613, 13.185], [3.687, 2.907, 19.304], [5.403, 8.223, 17.885], [5.265, 5.167, 15.645], [0.289, 3.465, 14.682], [0.541, 1.534, 15.206], [3.447, 5.769, 16.174], [10.356, 4.693, 16.159], [8.678, 6.605, 16.025], [3.786, 9.211, 16.307], [6.225, 0.913, 11.112], [7.039, 0.382, 19.935], [6.433, 8.94, 13.512], [1.702, 3.218, 17.839], [4.795, 0.958, 15.64]]}, "run_times": ["melt and quench of 2 cells with the learned potential PET-MAD, 64 runs (162 atoms): 1,955 to 5,903 s each on 4 vCPUs (AMD EPYC, Intel Xeon).", "r²SCAN relaxation, 127 runs (162 atoms): 81 to 926 s each on 16 vCPUs (AMD EPYC, Intel Xeon).", "HSE06 single point, 4 runs (162 atoms): 489 to 983 s each on 16 vCPUs (AMD EPYC, Intel Xeon)."]}